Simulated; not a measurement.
{"formula": "FeTiO3", "space_group": "R-3", "property": "a calculation that gave no result", "of": "the elastic constants, and the bulk, shear and Young's moduli", "method": {"name": "small strains, starting from the crystal as relaxed in revTPSS", "program": "VASP 6.6.1", "in_general": "The cell is strained slightly along each independent direction, its atoms are relaxed, and the elastic constants are read from the stresses, in the ground state's own method and magnetic order. The moduli are Hill's means for a dense polycrystal at 0 K. They say how a perfect crystal gives at first, and nothing of when it yields or breaks. Our DFT code, VASP or ABINIT gives the forces and stresses, and our own scripts fit the constants to them. Outside our DFT code they also relax the atoms, and they correct VASP's stress for its cutoff."}, "notes": ["Its times may leave out other runs that it had begun."], "structure": {"cell": {"a": 5.08, "c": 13.83}, "sites": [["Fe", "6c", 0, 0, 0.1495], ["Ti", "6c", 0, 0, 0.3499], ["O", "18f", 0.0146, 0.3628, 0.9199]], "relaxed_in": "revTPSS", "starting_structure": "a measured one from the Crystallography Open Database"}, "notes_on_the_results": {"notes": ["It was stopped before it finished."]}, "run_times": {"this_calculation": ["The learned potential PET-OMat, finite-difference Hessian to precondition DFT's relaxation, 6 runs: from 8 s (10 atoms) to 12 s (40 atoms) on 4 vCPUs (Intel Xeon), summing to 58 s.", "VASP, revTPSS relaxation, unfinished (40 atoms, 128 k-points, spin-polarised): 5.0 h on 32 vCPUs (Intel Xeon).", "VASP, revTPSS relaxation in a fixed cell, 4 runs (10 atoms, 12×12×12 k-mesh, spin-polarised): from 2.7 h (6 steps) to 3.7 h (7 steps) on 32 vCPUs (Intel Xeon), summing to 13 h.", "VASP, revTPSS relaxation in a fixed cell, with its SCF unconverged, 3 runs (10 atoms, 12×12×12 k-mesh, spin-polarised): 3.9 to 4.1 h each on 32 vCPUs (Intel Xeon), summing to 12 h.", "VASP, check of an input that wasn't run, unfinished: 1 s on 32 vCPUs (Intel Xeon).", "Together these used 960 vCPU-hours."]}}